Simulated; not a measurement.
{"formula": "Y8C4Bi", "space_group": "C2/m", "property": "relaxed structure and formation energy", "method": {"name": "r²SCAN", "program": "dft", "known_error": "On alloys and other crystals with few anions or none in our tests, it missed measured formation enthalpies by 0.05 eV per atom and volumes by 1.5% on average. Its competing phases and elements may have used any of our builds. Put on one zero, their energies agreed within 0.13 meV per atom in nine of ten, but about one magnetic run in fifty ended in another state."}, "notes": ["The values with spin–orbit coupling rest on a further run, with no atom moved and the spins started along c. All the others leave it out.", "The hull is built from a list of measured and predicted phases of these elements, in the same method. Most of those were relaxed by a learned potential and then loosely by DFT, which in a few left the potential's cell as it was.", "In our tests the cohesive energies of 22 transition metals missed by 0.4 eV per atom on average, and a compound carries its elements' errors in proportion.", "Without spin–orbit coupling, which lowers free atoms of Tl, Pb, Bi and Po, the cohesive energy is too high.", "The states at the Fermi level are averaged over about 0.1 eV.", "A label such as Y1 counts that element's sites, in the structure's order.", "The formation energy is relative to hcp Y (ferromagnetic in r²SCAN, unlike the real metal; the moments lower that metal by about 40 meV per Y atom), graphite and rhombohedral Bi.", "Our list of phases has no other structure of this formula, so none was compared.", "r²SCAN can give a metal moments that are too large, or that the real one lacks, and can choose the wrong order."], "values": {"formation_energy_eV_per_atom": -0.467, "energy_above_hull_meV_per_atom": 67, "cohesive_energy_eV_per_atom": 5.52, "band_gap_eV": 0.0, "states_at_fermi_level_per_eV_per_atom": 0.42, "unenhanced_sommerfeld_coefficient_mJ_per_K2_per_mol_of_atoms": 0.99, "density_g_per_cm3": 5.51, "volume_Å3_per_atom": 22.47, "magnetic_order": "ferromagnetic", "kind_of_order_is_decided_in_this_method": true, "net_moment_μB_per_formula_unit": 3.45, "formation_energy_with_spin_orbit_eV_per_atom": -0.461, "band_gap_with_spin_orbit_eV": 0.0, "states_at_fermi_level_with_spin_orbit_per_eV_per_atom": 0.43, "dimensions_of_bonding": 3, "is_polar": false, "nearest_neighbours_Å": {"Y–C": 2.45, "Y–Bi": 3.55}, "neighbours": {"Y1 and Y4": "3 C at 2.50 to 2.52 Å and 11 Y at 3.34 to 3.70 Å", "Y2 and Y3": "3 C at 2.45 to 2.49 Å, 9 Y at 3.34 to 3.70 Å and 2 Bi at 3.55 to 3.57 Å", "C1 and C2": "6 Y at 2.45 to 2.52 Å [CY₆ octahedron, angles 84 to 97°]", "Bi": "8 Y (4 at 3.55 and 4 at 3.57 Å) and 2 Bi at 3.70 Å [2 more Y at 4.23 Å]"}, "lowest_mixture_of_other_formulas": [{"formula": "Y2C", "space_group": "R-3m", "share_of_atoms": 0.739, "formation_energy_eV_per_atom": -0.418, "structure_is_from": "the Materials Project"}, {"formula": "YBi", "space_group": "Fm-3m", "share_of_atoms": 0.154, "formation_energy_eV_per_atom": -1.128, "structure_is_from": "the Materials Project"}, {"formula": "Y3C4", "space_group": "P4/mnc", "share_of_atoms": 0.108, "formation_energy_eV_per_atom": -0.475, "structure_is_from": "the Materials Project"}], "energy_above_that_mixture_meV_per_atom": 67}, "structure": {"cell": {"a": 17.699, "b": 3.701, "c": 12.469, "beta": 134.35}, "sites": [["Y", "4i", 0.0442, 0, 0.708], ["Y", "4i", 0.3084, 0, 0.9563], ["Y", "4i", 0.3475, 0, 0.6594], ["Y", "4i", 0.3482, 0, 0.392], ["C", "4i", 0.1542, 0, 0.4742], ["C", "4i", 0.3228, 0, 0.1667], ["Bi", "2a", 0, 0, 0]], "relaxed_in": "r²SCAN", "before_relaxation": {"source": "a calculated one from the Alexandria database", "space_group": "C2/m", "cell": {"a": 17.551, "b": 3.651, "c": 11.975, "beta": 130.81}, "sites": [["Y", "4i", 0.041, 0, 0.7357], ["Y", "4i", 0.2935, 0, 0.9305], ["Y", "4i", 0.3342, 0, 0.6585], ["Y", "4i", 0.3683, 0, 0.4115], ["C", "4i", 0.1476, 0, 0.4593], ["C", "4i", 0.335, 0, 0.1715], ["Bi", "2a", 0, 0, 0]]}}, "notes_on_the_results": {"notes": ["DFT reaches this structure both by itself and after a learned potential has taken the relaxation's first steps. No distortion of lower symmetry was looked for, except any that an order of spins or orbitals brings, so the crystal may be unstable against one.", "Through their 3 C, Y1 and Y4 each share an edge with 1 Y, and corners with 13 Y (Y–C–Y 86 to 180°). Through their 3 C, Y2 and Y3 each share edges with 3 Y, and corners with 9 Y (Y–C–Y 91 to 180°). That count leaves out Bi."]}, "run_times": {"relaxation_and_ground_state": ["The learned potential PET-MAD, first guess at the structure, which DFT may not use (13 atoms): 12 s on 4 vCPUs (AMD EPYC).", "r²SCAN single point, 3 runs (13 atoms): from 12 s (135 k-points, light settings) to 28 s (40 k-points, spin-polarised) on 4 vCPUs (AMD EPYC), summing to 63 s.", "r²SCAN single point, 11 runs (13 atoms): from 12 s to 42 s (both of those: 135 k-points, spin-polarised, light settings) on 16 vCPUs (AMD EPYC), summing to 3.5 min.", "r²SCAN relaxation, 7 runs (13 atoms): from 21 s (135 k-points, 8 steps) to 1.8 min (144 k-points, spin-polarised, 11 steps) on 16 vCPUs (AMD EPYC), summing to 5.8 min.", "r²SCAN single point with band energies (13 atoms, 320 k-points, bands at 214 k-points, spin-polarised): 59 s on 16 vCPUs (AMD EPYC).", "r²SCAN single point with density of states (13 atoms, 81 k-points, 648-point k-mesh for the density of states, spin-polarised): 23 s on 16 vCPUs (AMD EPYC).", "r²SCAN+SOC single point with density of states (13 atoms, 81 k-points, 648-point k-mesh for the density of states): 79 s on 16 vCPUs (AMD EPYC).", "Together these used 3.3 vCPU-hours."]}}